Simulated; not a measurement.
{"formula": "MnFe2Zn", "space_group": "P4/mmm", "property": "magnetocrystalline anisotropy and orbital moments", "method": {"name": "r²SCAN with spin–orbit coupling, in the projected form, by second variation, summed by tetrahedra", "program": "dft", "known_error": "On 20 ferromagnetic metals in our tests, given their measured structures and orders, it had the measured easy direction for 16 and the anisotropy constant within a factor of two for 10, but another order can reverse its sign. r²SCAN has no unique form for spins that can tilt. On 60 random magnets with small cells, in the DFT code but with smearing, older PAW data and coarser k-meshes, the spin–orbit part in its multicollinear form, which we trust less, differed from the projected form's by a median of 21%, and had the other sign for 6. In the projected form, second variation came within 10% of self-consistent runs for 56 of the 58 of those that had both."}, "notes": ["The anisotropy is for 0 K, and includes the dipolar energy. We haven't tested the orbital moments against measurements.", "The remaining notes are on the crystal's structure and ground state.", "r²SCAN puts the magnetic metals Cr, Fe and Co too low in energy beside many of their compounds, so one that has been made can seem unstable, most of all where that element is among its competing phases.", "r²SCAN can give a metal moments that are too large, or that the real one lacks, and can choose the wrong order."], "values": {"anisotropy_constant_MJ_per_m3": -0.82, "anisotropy_energy_meV_per_magnetic_atom": -0.088, "easy_plane_at_right_angles_to": "c", "direction_is_clear_of_the_k_point_error": true, "field_that_turns_it_out_of_the_plane_T": 1.0, "spin_magnetisation_T": 2.0, "orbital_moments_μB": {"spins along c": {"Mn": 0.0, "Fe": 0.047, "Zn": -0.002}, "spins along a": {"Mn": 0.005, "Fe": 0.054, "Zn": -0.003}}}, "structure": {"cell": {"a": 2.547, "c": 7.971}, "sites": [["Mn", "1a", 0, 0, 0], ["Fe", "2h", 0.5, 0.5, 0.2545], ["Zn", "1b", 0, 0, 0.5]], "relaxed_in": "r²SCAN", "starting_structure": "a calculated one from the Alexandria database"}, "ground_state": {"method": "r²SCAN", "program": "dft", "energy_above_hull_meV_per_atom": 129, "magnetic_order": "ferromagnetic"}, "notes_on_the_results": {"notes": ["Spin–orbit coupling is added to the collinear state by second variation. In r²SCAN the spin moments within atomic spheres are Mn 3.57, Fe 2.81, Zn −0.09 μB. The magnetic atoms are taken to be those of Mn and Fe.", "The spins lie in the plane at right angles to c. Along c they cost 0.088 meV per magnetic atom more, so K = −0.82 MJ/m³, to within about 0.03 from the k-points and how they are summed.", "In meV per magnetic atom, the energy along a less that along c is made of −0.024 from spin–orbit coupling in second variation with smearing, −0.007 from removing the smearing and −0.057 from the dipolar fields between the atoms (without a sample's shape). Half the change in each element's spin–orbit energy is Mn −0.044, Fe +0.010, Zn +0.008. That splits what two elements cause together equally between them, and would add up to the first part if second order were exact.", "Orbital moments are means over a site's atoms, projected on orthogonalised (Löwdin) atomic orbitals, in second variation, and positive where parallel to the atom's spin.", "As a magnet it has no easy axis, and so no magnetic hardness.", "The dipolar part is summed over the spin density of the run without spin–orbit coupling. It leaves out each atom's field on itself, taking an atom to be all the points that lie nearest to it.", "In its projected form, r²SCAN sees the spin density only along the direction that is being tested, so a tilt of the spins away from that direction has no exchange field.", "The finest k-mesh has 9,000 points. The directions' energies are summed on it by tetrahedra, which have no smearing but converge more slowly with the k-mesh. The density, the spin and orbital moments and the elements' shares have a Gaussian smearing of 0.1 eV. The PAW data and the cutoff, of 561 eV, are the defaults of the DFT code."]}, "run_times": {"this_property": ["r²SCAN single point (4 atoms, 1,125 k-points, spin-polarised): 16 s on 4 vCPUs (Intel Xeon).", "NumPy and SciPy, dipolar sum over the spin density: 4 s on 4 vCPUs (Intel Xeon).", "r²SCAN single point with force-theorem magnetic anisotropy, continued from the converged state (4 atoms, 1,125 k-points, 9,000-point k-mesh for the non-self-consistent bands, spin-polarised): 2.0 min on 4 vCPUs (Intel Xeon).", "Together these used 9.5 vCPU-minutes."]}}